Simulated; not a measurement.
{"formula": "AgCoF4", "space_group": "C2/m", "property": "magnetic ordering temperature, exchange couplings and magnons", "method": {"name": "r²SCAN+U (U = 2.3 eV on Co) fit to collinear orders' energies, with a classical Monte Carlo", "program": "The DFT code and UppASD 6.0.2", "known_error": "On oxides and fluorides with a U it was mostly too low, and came within a quarter of the measured ordering temperature for 7 of 9 in our first test but only 1 of 11 in a second, where it gave 0.1 to 2 times the measured one, and it was far too high for a ferromagnetic iodide."}, "notes": ["These values belong to the calculated collinear order, which may well not be the real one, and another order would have others.", "The couplings are from the energies of collinear orders, with the relaxed crystal held. 22 runs were made, in cells of up to 48 atoms. The k-meshes have 30 to 60 points.", "The Curie–Weiss temperature is much rougher than an ordering temperature, and can have the wrong sign where couplings compete.", "A coupling's neighbours are the number of such pairs that an atom of its first site has, on average.", "With the same couplings, quantum spins S would have mean-field and Curie–Weiss temperatures (S + 1)/S times as large as these classical ones.", "With a U the couplings and magnons may still be too strong. Classical spins order too low, which can hide that in the temperature.", "The remaining notes are on the crystal's structure and ground state.", "In our tests on five chlorides and bromides, the gap in r²SCAN with a U was up to 1.5 eV too narrow. We have tested no fluoride, whose gap may be several eV too narrow.", "r²SCAN+U can choose the wrong magnetic order, or give one to a crystal that really has none."], "caution": "Some of these results are doubtful; see the notes after them.", "values": {"neel_temperature_K": null, "mean_field_temperature_K": 233, "curie_weiss_temperature_K": -241, "model_keeps_the_order": true, "magnon_bandwidth_meV": 31, "fastest_magnon_speed_km_per_s": 17, "mean_spins_with_what_they_induce_μB": {"Co": 4.0}, "chief_couplings": [{"pair": "Co–Co", "distance_Å": 3.08, "neighbours": 1, "spins": "opposed", "J_meV": -5.1}, {"pair": "Co–Co", "distance_Å": 3.89, "neighbours": 2, "spins": "opposed", "J_meV": -27.6}, {"pair": "Co–Co", "distance_Å": 4.96, "neighbours": 1, "spins": "parallel", "J_meV": -0.18}, {"pair": "Co–Co", "distance_Å": 5.21, "neighbours": 1, "spins": "opposed", "J_meV": -0.46}, {"pair": "Co–Co", "distance_Å": 5.27, "neighbours": 1, "spins": "opposed", "J_meV": -0.33}, {"pair": "Co–Co", "distance_Å": 5.27, "neighbours": 1, "spins": "parallel", "J_meV": -0.32}, {"pair": "Co–Co", "distance_Å": 6.19, "neighbours": 2, "spins": "parallel", "J_meV": -0.09}, {"pair": "Co–Co", "distance_Å": 6.19, "neighbours": 2, "spins": "opposed", "J_meV": -0.08}, {"pair": "Co–Co", "distance_Å": 6.5, "neighbours": 1, "spins": "parallel", "J_meV": -1.0}, {"pair": "Co–Co", "distance_Å": 6.5, "neighbours": 1, "spins": "parallel", "J_meV": 0.6}]}, "structure": {"cell": {"a": 11.753, "b": 3.894, "c": 8.283, "beta": 120.92}, "sites": [["Ag", "4i", 0.1544, -0.5, 0.11], ["Co", "4i", -0.0072, 0, 0.6804], ["F", "4i", 0.1439, 0, 0.2767], ["F", "4i", 0.1378, 0, 0.9327], ["F", "4i", 0.1207, 0, 0.601], ["F", "4i", 0.5055, 0, 0.3097]], "relaxed_in": "r²SCAN+U (U = 2.3 eV on Co)", "starting_structure": "a calculated one from the Alexandria database"}, "ground_state": {"method": "r²SCAN+U", "program": "dft", "energy_above_hull_meV_per_atom": 29, "magnetic_order": "antiferromagnetic"}, "notes_on_the_results": {"notes": ["They are fitted to E = −Σ J e·e over pairs of unit vectors, so a positive J favours parallel spins. There are 13 couplings, out to 6.5 Å, which take in those of longer bonds. Of the couplings, 3 are too small to tell from none, and taken as none. The fit misses the energies by 0.06 meV per spin, where those energies span 61 meV per spin.", "All of one atom's couplings add up to: Co +60.2 meV. In such a sum each counts as positive where it favours this order. In the model, parallel spins lie 61 meV per spin above this order, with the structure held.", "This order isn't quite stable in the model, but cooling it in UppASD finds nothing that is lower by a thousandth of its energy.", "In a classical Monte Carlo (UppASD) it orders at 13 K, against 233 K in mean field. Its couplings of over a twentieth of the strongest join the spins only into chains. The Monte Carlo's figure then rests on what little holds the order together, and on the shape of the sample that was simulated, so it isn't given as a value. Whether and where the real crystal orders would also depend on quantum fluctuations and on the anisotropy, which is left out.", "The magnons are from linear spin-wave theory without anisotropy. The long waves' speed in the slowest direction couldn't be settled.", "The remaining notes are on the crystal's structure and ground state.", "The crystal's relaxation moved far from the starting structure.", "The crystal lies 29 meV per atom above another structure of this formula, one built by analogy with a form of AgPdF₄, in space group P2_1/c."]}, "run_times": {"this_property": ["r²SCAN+U single point, 22 runs (spin-polarised): from 18 s (24 atoms, 60 k-points) to 80 s (48 atoms, 36 k-points) on 16 vCPUs (AMD EPYC), summing to 17 min.", "UppASD, classical Heisenberg Monte Carlo temperature scan with the model's ground state and spin waves (4 spins and 26 couplings per cell, supercells of some thousands of spins): 24 s on 16 vCPUs (AMD EPYC).", "Together these used 4.6 vCPU-hours."]}}